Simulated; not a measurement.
{"formula": "Hf2Sb2S7", "space_group": "Imm2", "property": "Pockels effect", "method": {"name": "r²SCAN perturbation theory for χ⁽²⁾, the Raman tensors and the Born charges, and r²SCAN+rVV10 finite displacements for the vibrations at Γ, in a clamped cell at 0 K and at low optical frequency", "program": "The DFT code, with our own scripts for combining those by Veithen, Gonze and Ghosez's formula", "known_error": "In our tests of χ⁽²⁾, from which the electrons' part follows, on CdTe, ZnGeP₂, GaAs and ZnO, whose gaps in r²SCAN are under 1.5 eV, the largest entries were 1.2, 1.2, 1.35 and 3.2 times those measured with infrared light (ZnO's by Zu et al., arXiv:2304.14532), and a smaller entry was far rougher."}, "notes": ["The electrons' response keeps r²SCAN's own gap, which is about 1.3 eV on its k-mesh, though a mesh can miss the band edges. The electrons' part of r doesn't rest on the vibrations, and is given for its own best directions.", "The values leave out spin–orbit coupling.", "The remaining notes are on the crystal's structure and ground state.", "The gap in r²SCAN+rVV10 is typically 20 to 30% too narrow, by our tests."], "caution": "The crystal's structure or ground state is in some doubt; see the notes after the results.", "structure": {"cell": {"a": 3.657, "b": 13.549, "c": 11.287}, "sites": [["Hf", "2a", 0, 0, 0], ["Hf", "2b", 0, 0.5, 0.2073], ["Sb", "4d", 0, 0.2152, 0.4946], ["S", "2a", 0, 0, 0.5453], ["S", "4d", 0, 0.1114, 0.8259], ["S", "4d", 0, 0.3078, 0.1411], ["S", "4d", 0, 0.3897, 0.5859]], "relaxed_in": "r²SCAN+rVV10", "starting_structure": "a calculated one from the Alexandria database"}, "values": {"largest_r_pm_per_V": null, "largest_n3r_pm_per_V": null, "largest_n3r_over_the_permittivity_along_the_field_pm_per_V": null, "largest_electrons_part_pm_per_V": 3.27, "refractive_indices_for_light_polarised": {"along a": 2.858, "along b": 3.326, "along c": 2.418}}, "ground_state": {"method": "r²SCAN+rVV10", "program": "dft", "energy_above_hull_meV_per_atom": 116, "magnetic_order": "none"}, "notes_on_the_results": {"notes": ["No r is given. A vibration at Γ is imaginary, at 50i cm⁻¹, so in r²SCAN+rVV10 the crystal would distort, unless zero-point motion or heat holds it. The ions' response is given only at a minimum. That vibration's kinetic energy is 50% Sb, 32% S and 19% Hf. Moving the atoms along the vibration at 50i cm⁻¹ would lower the space group to Cm.", "The remaining notes are on the crystal's structure and ground state.", "The crystal's relaxation moved far from the starting structure."]}, "run_times": {"this_property": ["r²SCAN DFPT Raman tensors and χ⁽²⁾ with their ground state (11 atoms, 48 k-points, 192-point k-mesh for the density and further k-points of its own for the field's response): 8.6 min on 16 vCPUs (Intel Xeon).", "r²SCAN+rVV10 finite-difference Γ-point phonons with their ground state (11 atoms, 81 k-points): 2.7 min on 16 vCPUs (Intel Xeon).", "r²SCAN DFPT permittivity and Born charges with their ground state (11 atoms, 81 k-points, further k-points of its own for the field's response): 86 s on 16 vCPUs (Intel Xeon).", "Together these used 3.4 vCPU-hours."]}}